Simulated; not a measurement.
{"formula": "Cu2SiS3", "space_group": "Imm2", "property": "Raman spectrum", "method": {"name": "harmonic modes at Γ, from force constants, Born charges and Raman tensors by perturbation theory in r²SCAN, with Placzek's formula for a powder's areas at 532 nm and 300 K, off resonance", "program": "The DFT code, with our own scripts for the modes, their symmetries and their areas", "known_error": "In our tests on 40 insulators, half of 110 measured Raman lines were met within 1.4%, and nine in ten within 7%."}, "notes": ["Strongest means of largest area. Widths aren't calculated, and a narrow line may stand taller.", "Only a few kinds of bond are examined in naming a mode's motion, so it may also stretch others.", "Copper's filled 3d levels lie too high in r²SCAN, which often makes the gap far too narrow, so the electrons' response may be several times too large.", "Stability away from Γ wasn't calculated.", "The remaining notes are on the crystal's structure and ground state.", "r²SCAN puts Cu's and Ag's filled d levels too high, so such a compound's gap is typically 0.6 to 1.1 eV too narrow, and can close."], "caution": "Some of these results are doubtful; see the notes after them.", "structure": {"cell": {"a": 3.634, "b": 10.918, "c": 5.274}, "sites": [["Cu", "4d", 0, 0.3368, 0], ["Si", "2a", 0, 0, 0.032], ["S", "2b", 0, 0.5, 0.2756], ["S", "4d", 0, 0.1629, 0.242]], "relaxed_in": "r²SCAN", "starting_structure": "a calculated one from the Open Quantum Materials Database"}, "values": {"lines_allowed_by_symmetry": 15, "strongest_line_cm-1": null, "strongest_line_percent_of_area": null, "strongest_line_efficiency_1e-9_per_cm_per_sr": null, "total_efficiency_1e-9_per_cm_per_sr": null, "lines": [{"frequency_cm-1": 73, "symmetry": "A2", "area_percent_of_strongest": null, "kinetic_energy_and_motion": "Cu 81%, S 19%"}, {"frequency_cm-1": 105, "symmetry": "A1", "area_percent_of_strongest": null, "kinetic_energy_and_motion": "Cu 91%"}, {"frequency_cm-1": 115, "symmetry": "B2", "area_percent_of_strongest": null, "kinetic_energy_and_motion": "Cu 82%"}, {"frequency_cm-1": 127, "symmetry": "B1", "area_percent_of_strongest": null, "kinetic_energy_and_motion": "Si 36%, S 36%, Cu 29%"}, {"frequency_cm-1": 172, "symmetry": "B2", "area_percent_of_strongest": null, "kinetic_energy_and_motion": "Cu 58%, S 31%"}, {"frequency_cm-1": 180, "symmetry": "A1", "area_percent_of_strongest": null, "kinetic_energy_and_motion": "Cu 48%, S 35%, Si 17%"}, {"frequency_cm-1": 271, "symmetry": "B1", "area_percent_of_strongest": null, "kinetic_energy_and_motion": "S 74%, Cu 21%"}, {"frequency_cm-1": 275, "symmetry": "B2", "area_percent_of_strongest": null, "kinetic_energy_and_motion": "S 98%"}, {"frequency_cm-1": 280, "symmetry": "A2", "area_percent_of_strongest": null, "kinetic_energy_and_motion": "S 81%, Cu 19%"}, {"frequency_cm-1": 293, "symmetry": "B2", "area_percent_of_strongest": null, "kinetic_energy_and_motion": "S 84%"}, {"frequency_cm-1": 307, "symmetry": "A1", "area_percent_of_strongest": null, "kinetic_energy_and_motion": "S 84%"}, {"frequency_cm-1": 314, "symmetry": "B1", "area_percent_of_strongest": null, "kinetic_energy_and_motion": "S 52%, Si 48%; stretches Si–S"}, {"frequency_cm-1": 362, "symmetry": "A1", "area_percent_of_strongest": null, "kinetic_energy_and_motion": "S 92%"}, {"frequency_cm-1": 511, "symmetry": "A1", "area_percent_of_strongest": null, "kinetic_energy_and_motion": "Si 56%, S 44%; stretches Si–S"}, {"frequency_cm-1": 557, "symmetry": "B2", "area_percent_of_strongest": null, "kinetic_energy_and_motion": "Si 61%, S 38%; stretches Si–S"}], "optical_modes_by_where_symmetry_allows_them": {"Raman": "2A2", "Raman and infrared": "5A1 + 3B1 + 5B2"}, "mean_electronic_permittivity": 8.37}, "ground_state": {"method": "r²SCAN", "program": "dft", "energy_above_hull_meV_per_atom": 17, "magnetic_order": "none"}, "notes_on_the_results": {"notes": ["In r²SCAN the least direct gap is only 0.45 eV, under our limit of 0.7 eV, below which a response of third order depends strongly on the gap, and may not be converged. So the lines' areas are unsettled, and nothing that rests on them counts as a value.", "By the unsettled areas, the line of largest area, at 511 cm⁻¹ and of symmetry A1, has an efficiency of 20233 × 10⁻⁹ per cm and steradian, and 57% of the area of all the transverse lines. Together, they have 35598 × 10⁻⁹ per cm and steradian.", "In the vibration at 511 cm⁻¹, with the largest move of an atom taken as 0.1 Å, the first-order changes of length include −0.08 to +0.11 Å for Si–S (2.10 to 2.26 Å long, and changing most at 2.10) and −0.03 to +0.02 Å for Cu–S (2.27 to 2.30 Å long, and changing most at 2.29).", "For the three strongest lines by the unsettled areas, the sites with at least 15% of the kinetic energy are: Si (56%) and S2 (38%) in the A1 line at 511 cm⁻¹; S2 (73%) and Cu (21%) in the B1 line at 271 cm⁻¹; S1 (44%) and S2 (40%) in the B2 line at 293 cm⁻¹. An element's sites are numbered in the structure's order.", "With a least direct gap of only 0.45 eV in r²SCAN, the Raman strengths are rough, and in our test a gap of 1.2 eV gave ZnO the wrong strongest line. They grow fast as a gap narrows, so any error in the gap shows in them, and a laser of 2.33 eV that is near the real gap, or above it, gives other strengths, by resonance.", "Polar modes are given at their transverse frequencies, with only the Raman area that is scattered within about 15 cm⁻¹ of those. Their longitudinal and oblique waves scatter at other frequencies, up to 588 cm⁻¹, and are left out of the lines, the total and the shares.", "The remaining notes are on the crystal's structure and ground state.", "Another structure of this formula, one from the Materials Project in space group Cc, lies 11 meV per atom below the crystal."]}, "run_times": {"this_property": ["r²SCAN DFPT Γ-point phonons, permittivity and Born charges with their ground state (6 atoms, 360 k-points, further k-points of its own for the field's response): 25 s on 16 vCPUs (AMD EPYC).", "r²SCAN DFPT Raman tensors and χ⁽²⁾ with their ground state (6 atoms, 7×7×7 k-mesh, 11×11×11 k-mesh for the density and further k-points of its own for the field's response): 6.7 min on 16 vCPUs (Intel Xeon).", "Together these used 1.9 vCPU-hours."]}}